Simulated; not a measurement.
{"formula": "BaCa3Br8", "space_group": "R-3m", "property": "one free layer's structure and bands, and the energy to peel it off the crystal", "method": {"name": "r²SCAN+rVV10, with HSE06 for the gap that is marked so", "program": "dft", "known_error": "In our tests its exfoliation energies lay within the wide scatter of measurements for three crystals and 35% under the one measurement for a fourth, the gaps of 11 monolayers were on average a fifth narrower than tunnelling spectra give on a substrate (which itself narrows them), and the ionisation energies of three dichalcogenides were within 0.15 eV of the usual values on a substrate, so that with the narrow gaps their affinities came out 0.4 to 0.6 eV too large, while wide-gap BN's ionisation energy was 1.5 eV too small. Those tests were all without HSE06."}, "notes": ["The layer's values leave out spin–orbit coupling.", "The shortest contact between the crystal's layers is Br–Br.", "The layer was relaxed with about 14 Å of vacuum between its images, keeping its symmetry, and wasn't tested for distortions or unstable vibrations. Its cell is converged to about 0.3% by its stress, with any steps made between relaxations in fixed cells.", "The space group and the ground state are the bulk crystal's, as are the sizes of the errors in the later notes, though their warnings about the method hold for the layer too.", "The remaining notes are on the crystal's structure and ground state.", "The gap of a halide in r²SCAN+rVV10 is typically 25 to 35% too narrow, by our tests."], "caution": "Some of these results are doubtful; see the notes after them.", "structure": {"free_layer": {"layer_group_in_its_standard_setting": "p-3m1", "cell": {"a": 8.782, "b": 8.782, "gamma": 120.0}, "columns": ["element", "x", "y", "height_Å"], "atoms": [["Ba", 0.0, 0.0, 0.0], ["Ca", 0.0, 0.5, 0.0], ["Ca", 0.5, 0.0, 0.0], ["Ca", 0.5, 0.5, 0.0], ["Br", 0.1804, 0.3609, -1.578], ["Br", 0.1804, 0.8196, -1.578], ["Br", 0.6391, 0.8196, -1.578], ["Br", 0.6667, 0.3333, -1.522], ["Br", 0.3333, 0.6667, 1.522], ["Br", 0.3609, 0.1804, 1.578], ["Br", 0.8196, 0.1804, 1.578], ["Br", 0.8196, 0.6391, 1.578]], "relaxed_in": "r²SCAN+rVV10"}, "bulk_crystal": {"cell": {"a": 8.888, "c": 18.069}, "sites": [["Ba", "3a", 0, 0, 0], ["Ca", "9e", 0.5, 0, 0], ["Br", "6c", 0, 0, 0.248], ["Br", "18h", 0.1526, 0.8474, 0.5829]], "relaxed_in": "r²SCAN+rVV10", "starting_structure": "a calculated one from the Alexandria database"}}, "values": {"exfoliation_energy_meV_per_Å2": 10.0, "exfoliation_energy_meV_per_atom": 57, "layer_band_gap_eV": 5.38, "layer_gap_is_direct": null, "layer_least_direct_gap_eV": 5.4, "layer_least_direct_gap_at": "Γ", "layer_band_gap_hse06_eV": 6.17, "layer_ionisation_energy_eV": 7.88, "layer_electron_affinity_eV": 2.5, "layer_magnetic_order": "none", "layer_thickness_between_outermost_nuclei_Å": 3.16, "layer_strain_when_freed_percent": -1.2, "layer_spacing_in_the_crystal_Å": 6.02, "shortest_contact_between_layers_Å": 3.81}, "ground_state": {"method": "r²SCAN+rVV10", "program": "dft", "energy_above_hull_meV_per_atom": 55, "magnetic_order": "none"}, "notes_on_the_results": {"notes": ["The layer's gap comes out indirect, with its valence top at a point 0.7 of the way from Γ to K and its conduction bottom at Γ, but by under 0.1 eV, too little for the method to settle.", "In HSE06, by the DFT code, at the same positions and without spin–orbit coupling, the layer's gap is 6.17 eV, direct or nearly so. The crystal's gap in HSE06 is 5.49 eV."]}, "run_times": {"this_property": ["r²SCAN+rVV10 single point, 9 runs (12 atoms): from 11 s (45 k-points) to 28 s (9 k-points, cell with vacuum) on 4 vCPUs (Intel Xeon), summing to 2.8 min.", "r²SCAN+rVV10 single point (12 atoms, 45 k-points): 8 s on 16 vCPUs (Intel Xeon).", "r²SCAN+rVV10 relaxation in a fixed cell, 3 runs (12 atoms, 9 k-points, cell with vacuum, 4 steps): 27 to 41 s each on 4 vCPUs (Intel Xeon), summing to 97 s.", "r²SCAN+rVV10 single point with band energies, 2 runs (12 atoms, 9 k-points, cell with vacuum): 27 s (bands at 44 k-points) and 29 s (bands at 49 k-points) on 16 vCPUs (Intel Xeon).", "HSE06 single point with band energies (12 atoms, 9 k-points, bands at 3 k-points, cell with vacuum): 24 s on 32 vCPUs (Intel Xeon).", "HSE06 single point (12 atoms, 16 k-points): 7 s on 16 vCPUs (Intel Xeon).", "Together these used 49 vCPU-minutes."]}}